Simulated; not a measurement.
{"formula": "PtAs2", "space_group": "Pa-3", "property": "relaxed structure and ground state", "method": {"name": "OFR2", "program": "VASP 6.6.1", "in_general": "The crystal is relaxed with density functional theory in VASP, a plane-wave PAW code, using OFR2, a meta-GGA functional that takes the density's Laplacian in place of the orbitals' kinetic energy, with spin. DFT starts from a learned potential's guess (PET-MAD or PET-OMat) where that lies near the starting structure, and from the starting structure too where the guess goes far. A few collinear magnetic orders are tried wherever a moment survives, and the relaxation keeps the starting symmetry unless such an order lowers it. All this is at 0 K, for perfectly ordered crystals, without zero-point energy, spin–orbit coupling, a Hubbard U or long-range dispersion forces. VASP gives the energies, forces and stresses, and our own optimiser moves the atoms and the cell, with the stress corrected for the finite cutoff. In our tests 14 of 17 magnets with up to four atoms gave a result, for 4 to 38 core-hours each, and most larger ones hadn't after three hours on 16 CPUs. Its stress missed its energy's slope by enough to move the volumes of elemental H, Mn and Fe by 4 to 5%, and its forces on Zr were noisy by up to 0.08 eV/Å. Two elements that it doesn't take here converged in it to energies that seem too low by over 0.1 eV per atom, and a compound could do the same.", "caveats": ["In our tests this functional took one or more elements, which it isn't run on, to energies that seem too low by over 0.1 eV per atom. A compound could do the same."]}, "values": {"volume_Å3_per_atom": 17.88, "density_g_per_cm3": 10.68, "formation_energy_eV_per_atom": -0.586, "band_gap_eV": 0.28, "least_direct_gap_eV": 1.03, "magnetic_order": "none"}, "structure": {"cell": {"a": 5.986}, "sites": [["Pt", "4a", 0, 0, 0], ["As", "8c", 0.3836, 0.3836, 0.3836]], "relaxed_in": "OFR2", "starting_structure": "a measured one from the Crystallography Open Database", "before_relaxation": {"space_group": "Pa-3", "cell": {"a": 5.967}, "sites": [["Pt", "4a", 0, 0, 0], ["As", "8c", 0.383, 0.383, 0.383]]}}, "measured": ["Measured at an unlisted temperature: a = 5.967 Å (Stassen and Heyding, Canadian Journal of Chemistry, 1968; COD 9012408). The relaxed volume is 1.0% larger. In the measured cell, the relaxed fractional coordinates put every atom within 0.01 Å of its measured place."], "notes_on_the_results": {"notes": ["Relaxed PtAs₂: space group Pa-3, 12 atoms in the primitive cell, 17.88 Å³ per atom, 10.68 g/cm³", "Neighbours: Pt has 6 As at 2.50 Å [PtAs₆ octahedron, angles 86 to 94°]. As has 1 As at 2.41 Å and 3 Pt at 2.50 Å.", "Formation energy: −0.586 eV per atom, from fcc Pt (space group Fm-3m) and grey As (space group R-3m).", "Magnetism: no moments survive from a start with parallel spins.", "Band gap (OFR2): 0.28 eV, indirect, from a point near k = (0.39, 0, 0.36) to R. The least direct gap is 1.03 eV, at R. Here k is in the reciprocal axes of the conventional cell."]}, "run_times": {"this_calculation": ["VASP, OFR2 single point, 3 runs (12 atoms): from 2.2 min (3×3×3 k-mesh, spin-polarised, light settings) to 4.1 min (128 k-points) on 4 vCPUs (AMD EPYC), summing to 9.7 min.", "The learned potential PET-OMat, finite-difference Hessian to precondition DFT's relaxation (12 atoms): 8 s on 4 vCPUs (AMD EPYC).", "VASP, OFR2 relaxation (12 atoms, 54 k-points, 3 steps): 1.9 min on 16 vCPUs (Intel Xeon).", "VASP, OFR2 single point with band energies (12 atoms, 108 k-points, bands at 219 k-points): 4.5 min on 16 vCPUs (Intel Xeon).", "Together these used 2.4 vCPU-hours."]}}